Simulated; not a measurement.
{"formula": "SrAgAu2Al2", "space_group": "P-3m1", "property": "orbital make-up of the electronic states", "method": {"name": "r²SCAN, with Löwdin's projections of the states", "program": "our DFT code", "known_error": "In our tests on 61 crystals, our DFT code and VASP agreed within 0.05 eV on a centre and 1 point on a share nine times in ten, but another choice of orbitals often changes a share by 10 to 60% of itself, and typically moves a centre by 0.1 eV, or by 0.3 for an early metal's d and 0.7 for a metal's p."}, "notes": ["Our DFT code projects the states on free atoms' orbitals, made orthogonal by Löwdin's method, and our own script averages over energy, so counts and shares are approximate.", "A shell's centre is the mean energy of the middle 80% of its filled states, over all its element's atoms, and its marks are the means around their 10% and 90% points. Its count includes its share of the bonds, so a formally empty shell has one too.", "Energies are from the Fermi level, and states are counted down to −12 eV, or −17 for Al 3p. A shell may have gaps between its marks, so its centre is a mean and needn't be a level. Weight in a distant band can pull a mark far out, and the centre too.", "Densities of states are of both spins, and are converged to about 5%, except beside narrow peaks and in dips. Those at the Fermi level are averaged over about 0.1 eV, so beside a steep edge they take in its tail.", "The rest of the states lies in shells that aren't named, such as most elements' outer s, or in no orbital, as between the atoms. Most metals' empty p shells aren't projected on, so their neighbours' counts and shares take in part of that weight.", "The empty d shell of Sr is projected on for the shares, and not for the counts.", "The d shell of Sr is wide enough to take in part of the neighbours' states, so its weight at the Fermi level can be too high.", "These states are calculated without spin–orbit coupling, which would split Au 5d."], "values": {"filled_shells": {"Ag 4d": {"electrons_per_atom": 9.8, "centre_eV": -5.34, "lower_mark_eV": -6.8, "upper_mark_eV": -4.1}, "Au 5d": {"electrons_per_atom": 9.6, "centre_eV": -5.3, "lower_mark_eV": -6.5, "upper_mark_eV": -4.2}, "Al 3p": {"electrons_per_atom": 2.6, "centre_eV": -3.25, "lower_mark_eV": -7.2, "upper_mark_eV": -0.4}}, "states_at_the_fermi_level_per_eV_per_atom": 0.26, "mean_states_per_eV_per_atom_in_ranges_from_the_fermi_level": {"−1.5 to 0 eV": 0.38, "−0.3 to 0 eV": 0.36, "0 to 0.3 eV": 0.27, "0 to 1.5 eV": 0.32}, "shares_at_the_fermi_level_percent": {"Al 3p": 47, "Sr 4d": 18, "Au 5d": 9, "Ag 4d": 3, "the rest": 23}, "states_at_the_fermi_level_per_eV_per_atom_of_its_element": {"Sr 4d": 0.28, "Ag 4d": 0.049, "Au 5d": 0.067, "Al 3p": 0.36}}, "structure": {"cell": {"a": 4.42, "c": 7.506}, "sites": [["Sr", "1a", 0, 0, 0], ["Ag", "1b", 0, 0, 0.5], ["Au", "2d", "1/3", "2/3", 0.2953], ["Al", "2d", "1/3", "2/3", 0.661]], "relaxed_in": "r²SCAN", "starting_structure": "a calculated one from the Alexandria database"}, "ground_state": {"method": "r²SCAN", "program": "our DFT code", "energy_above_hull_meV_per_atom": 29, "magnetic_order": "none"}, "notes_on_the_results": {"notes": ["Within 1.5 eV of the Fermi level the density of states, per eV and atom and averaged over about 0.1 eV, is highest (0.49) at −0.50 eV. Within 1.5 eV of the Fermi level it is lowest (0.25) at +0.05 eV."]}, "run_times": {"this_property": ["Our DFT code, r²SCAN single point with density of states, 2 runs (6 atoms, 405 k-points, 2,601-point k-mesh for the density of states): 10 to 11 s each on 16 vCPUs (AMD EPYC).", "Of these, the runs added for the analysis of the shells (methods run: r²SCAN) used 2.7 vCPU-minutes.", "Of these, the runs added for the analysis of the Fermi level (methods run: r²SCAN) used 2.9 vCPU-minutes.", "A calculation may also rest on runs that weren't added for it."]}}